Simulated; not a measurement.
{"material": "Pt₃In₇", "family": "compounds of solder joints and wire bonds", "design": {"compound": "Pt3In7", "pad": "Pt", "solder": "In"}, "formula": "Pt3In7", "started_from": "a measured structure of the plain compound (Friedrich and Köhler, Zeitschrift für Kristallographie - New Crystal Structures 217, 24, 2002; Crystallography Open Database 8100596)", "space_group_of_that_start": "Im-3m", "method": "r²SCAN, at 0 K, with the cell and atoms relaxed and without spin–orbit coupling", "check_against_measurements": {"summary": "For plain compounds the change of volume passed its check against diffraction, where differences between two missed by 1.6 percentage points (root mean square, 106 crystals), or 2.1 for those of Fe and Co (19). Differences in the heat missed calorimetry's by 11 kJ for each mole of atoms on 44 crystals, and by 9 on 8 of Fe and Co. Young's modulus was compared with measurements on 15, one of them calculated in another structure, while Fe₃Al, tried later, gave no value. The energy above rivals is unchecked.", "properties": {"change of volume": {"bar": "met", "least_change_taken_as_resolved": "2.2 percentage points"}, "heat of reaction": {"bar": "missed, with an error in a change of 11 kJ for each mole of atoms, against a bar of 8 and 27 for predicting no change", "least_change_taken_as_resolved": "11.1 kJ/mol of atoms"}, "Young's modulus": {"bar": "missed, with an error in a ratio of a factor of 1.33, against a bar of 1.22 and 1.58 for predicting no change", "least_change_taken_as_resolved": "34%"}}}, "warnings": "The compound is in the lowest of the ordered structures that were tried, which isn't always the one that is known, and it may form only when hot or under pressure. Most measured compounds of Cu, Ni, Fe and Co give out more heat than is calculated, so a positive heat needn't mean that one doesn't form. The rivals are the elements and a list of binary compounds, calculated in the same way, with no solid solutions or ternary compounds. Phonons aren't tested.", "volume_change_on_forming_from_the_solid_elements_percent": -6.64, "heat_of_formation_kJ_per_mole_of_atoms": -51.78, "energy_above_its_rivals_kJ_per_mole_of_atoms": 1.02, "rivals_lowest_mixture_by_shares_of_the_atoms": {"In": 0.1, "PtIn2": 0.9}, "largest_move_of_an_atom_on_relaxing_angstrom": 0.01, "largest_strain_of_the_cells_shape_percent": 0.0, "passes_the_test_of_stability": true, "test_of_stability": "On relaxing, no atom moves by over 0.6 Å and the cell's shape strains by at most 12%. The crystal also lies at most 5 kJ for each mole of atoms above its rivals, or, if the compound without additives already lies above its own rivals, at most 5 kJ more than that.", "volume_cubic_angstrom_per_atom": 21.453, "density_g_per_cm3": 10.751, "structure_before_relaxing": {"cell_angstrom": [[-4.7135, 4.7135, 4.7135], [4.7135, -4.7135, 4.7135], [4.7135, 4.7135, -4.7135]], "symbols": ["Pt", "Pt", "Pt", "Pt", "Pt", "Pt", "In", "In", "In", "In", "In", "In", "In", "In", "In", "In", "In", "In", "In", "In"], "fractional_positions": [[0.0, 0.3462, 0.3462], [0.0, 0.6538, 0.6538], [0.3462, 0.0, 0.3462], [0.6538, 0.0, 0.6538], [0.3462, 0.3462, 0.0], [0.6538, 0.6538, 0.0], [0.5, 0.75, 0.25], [0.5, 0.25, 0.75], [0.75, 0.5, 0.25], [0.25, 0.5, 0.75], [0.25, 0.75, 0.5], [0.75, 0.25, 0.5], [0.3254, 0.3254, 0.3254], [0.6746, 0.6746, 0.6746], [0.3254, 0.0, 0.0], [0.6746, 0.0, 0.0], [-0.0, 0.0, 0.6746], [-0.0, -0.0, 0.3254], [0.0, 0.3254, 0.0], [-0.0, 0.6746, 0.0]]}, "structure_after_relaxing": {"cell_angstrom": [[-4.7514, 4.7514, 4.7514], [4.7514, -4.7514, 4.7514], [4.7514, 4.7514, -4.7514]], "symbols": ["Pt", "Pt", "Pt", "Pt", "Pt", "Pt", "In", "In", "In", "In", "In", "In", "In", "In", "In", "In", "In", "In", "In", "In"], "fractional_positions": [[-0.0, 0.3452, 0.3452], [-0.0, 0.6548, 0.6548], [0.3452, -0.0, 0.3452], [0.6548, -0.0, 0.6548], [0.3452, 0.3452, -0.0], [0.6548, 0.6548, -0.0], [0.5, 0.75, 0.25], [0.5, 0.25, 0.75], [0.75, 0.5, 0.25], [0.25, 0.5, 0.75], [0.25, 0.75, 0.5], [0.75, 0.25, 0.5], [0.32549, 0.32549, 0.32549], [0.67451, 0.67451, 0.67451], [0.32549, 0.0, 0.0], [0.67451, -0.0, -0.0], [0.0, -0.0, 0.67451], [-0.0, -0.0, 0.32549], [0.0, 0.32549, -0.0], [-0.0, 0.67451, -0.0]]}, "hill_moduli_GPa": {"young": 134.1, "bulk": 103.5, "shear": 52.2}, "elastic_constants_in_the_relaxed_structures_axes_GPa": [[179.7, 65.5, 65.5, 0.0, 0.0, 0.0], [65.5, 179.7, 65.5, 0.0, 0.0, -0.0], [65.5, 65.5, 179.7, -0.0, 0.0, 0.0], [0.0, 0.0, -0.0, 49.2, 0.0, -0.0], [0.0, 0.0, 0.0, 0.0, 49.2, -0.0], [0.0, -0.0, 0.0, -0.0, -0.0, 49.2]], "elasticity": "Voigt order xx, yy, zz, yz, xz, xy, with engineering shears, from stresses under strains of about 1% with the atoms relaxed. The moduli are Hill's means for random grains.", "run_times": ["r²SCAN relaxation of the cell, 2 runs (20 atoms): 18 to 34 s each on 16 vCPUs (AMD EPYC).", "r²SCAN relaxation in a strained cell, 3 runs (20 atoms): 89 to 122 s each on 16 vCPUs (AMD EPYC, Intel Xeon).", "r²SCAN bands in the DFT code (20 atoms): 12 s on 16 vCPUs (AMD EPYC)."]}